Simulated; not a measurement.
{"series": "Crystals of Cd with 1 ligand bound by 2 N, 2 ligands bound by 2 O", "what_changes": "the ligands, or the crystal's form", "about": "These values are gathered from the members' own records, and the series may have further members that aren't given here. A pair of members is compared in the methods that have both. The methods disagree on it if two put it in opposite orders, each by more than any stated margin, and it's otherwise too close to tell if one is within that margin. Signs are counted likewise. A percentage is null where the mean size is within the margin. Agreement between methods doesn't show that they're right.", "quantities": [{"quantity": "the static energy of sublimation, in kJ/mol", "methods_and_checks": ["Plane-wave PAW DFT in VASP 6.6.1, at 520 eV, without spin–orbit coupling. rev-vdW-DF2 relaxed the crystal, with its cell and in its starting symmetry unless a mode at Γ proved clearly unstable, and the free molecule. r²SCAN-D4, r²SCAN+rVV10 and, in all but the dearest crystals, PBE0-D4 are single points on those structures. The compound is taken to stay this crystal and to evaporate whole: melting, other crystal forms, the loss of a ligand and decomposition weren't calculated, so a value doesn't show that it can be sublimed. In a check against measurements, rev-vdW-DF2 met our marks for enthalpies and temperatures, but missed our mark for changes between like compounds. They're mostly halides, carbonyls, cyclopentadienyls and β-diketonates, with no amide or alkoxide. Some vibrations, single points and gases' shapes were redone after its first scores. On 69 measured crystals the enthalpy's mean error was 13% in rev-vdW-DF2, 13% in r²SCAN-D4, 19% in r²SCAN+rVV10 and 11% in PBE0-D4, with biases of +8%, +3%, +17% and +3%. Part of that is the measurements', as two of one compound differ by 13% on average, in the 39 that have several. In rev-vdW-DF2 the change between 92 like pairs was off by 14 kJ/mol (81% of its mean size), with the right sign in 40 of the 53 changes of 10 kJ/mol or more. On 29, the kelvins at which a measured pressure is reached were off by 8%, 12%, 8% and 12%, in that order of methods, and the pressures by a mean 1.0, 1.6, 1.0 and 1.7 powers of ten. For the 16 metal-organics, hypothetical packings included, log10 of the calculated pressure over the measured one averaged +1.2, +1.9, +0.1 and +2.4, and 9 M(acac)3's entropies of sublimation were 12 to 20% too high, which r²SCAN+rVV10's high enthalpies offset. Hypothetical packings were off by 24% in 25 enthalpies and 15% in 6 temperatures, in rev-vdW-DF2. The worst temperature, ZrBr4's, was off by -44%."], "members": [{"member": "Cd(C6H16N2)(hfac)2 (C6H16N2 is CCN(CC)CCN; hfac is FC(F)(F)C(=O)C=C([O-])C(F)(F)F) in Pbca, COD 4112736", "rev-vdW-DF2": 160.6, "r²SCAN-D4": 154.7, "r²SCAN+rVV10": 183.2, "PBE0-D4": 136.4}, {"member": "Cd(C8H20N2)(hfac)2 (C8H20N2 is CCN(C)CCN(C)CC; hfac is FC(F)(F)C(=O)C=C([O-])C(F)(F)F) in P2_1/c, COD 4112737", "rev-vdW-DF2": 139.1, "r²SCAN-D4": 129.3, "r²SCAN+rVV10": 156.9, "PBE0-D4": 114.3}, {"member": "Cd(tmeda)(C8H4F3O2S)2 (tmeda is CN(C)CCN(C)C; C8H4F3O2S is O=C(C=C([O-])C(F)(F)F)c1cccs1) in P2_1/c, COD 7100529", "rev-vdW-DF2": 188.3, "r²SCAN-D4": 177.1, "r²SCAN+rVV10": 201.6, "PBE0-D4": 171.1}], "agreement": {"margin": 2.0, "all methods": {"on_each_member's_sign": {"agree": 3, "disagree": 0}, "on_each_pair's_order": {"agree": 3, "disagree": 0}}, "r²SCAN-D4 against rev-vdW-DF2": {"on_each_member's_sign": {"agree": 3, "disagree": 0}, "on_each_pair's_order": {"agree": 3, "disagree": 0}, "mean_difference": -8.97, "mean_absolute_difference_as_percent_of_the_mean_size": 5.5, "mean_absolute_difference_in_changes_between_members_as_percent_of_their_mean_size": 10.8}, "r²SCAN+rVV10 against rev-vdW-DF2": {"on_each_member's_sign": {"agree": 3, "disagree": 0}, "on_each_pair's_order": {"agree": 3, "disagree": 0}, "mean_difference": 17.9, "mean_absolute_difference_as_percent_of_the_mean_size": 11.0, "mean_absolute_difference_in_changes_between_members_as_percent_of_their_mean_size": 18.9}, "PBE0-D4 against rev-vdW-DF2": {"on_each_member's_sign": {"agree": 3, "disagree": 0}, "on_each_pair's_order": {"agree": 3, "disagree": 0}, "mean_difference": -22.1, "mean_absolute_difference_as_percent_of_the_mean_size": 13.6, "mean_absolute_difference_in_changes_between_members_as_percent_of_their_mean_size": 15.4}}}]}